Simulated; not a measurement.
{"formula": "YSiS3", "space_group": "P2_1/c", "property": "dielectric response", "method": {"name": "r²SCAN perturbation theory, at 0 K", "program": "dft", "known_error": "In our tests against measurements, in r²SCAN, electronic permittivities of main-group and closed-shell compounds were typically 4% too high (65 crystals), and static ones under 20 were 4% off (85, mostly measured at room temperature)."}, "notes": ["The indices and the reflectance, at normal incidence, hold well below the gap and above the vibrations, and the polarisability is by Clausius and Mossotti's relation. A single permittivity is a mean over directions, and the single index and the reflectance follow from the mean electronic permittivity. The principal indices are listed lowest first, and the birefringence is their spread.", "Tensors have x along a and y in the plane of a and b, and a Born tensor is that of the atom at its site's listed position, with a row for each direction of the field. An element's sites are numbered in the structure's order.", "The listed frequencies are harmonic, at Γ and transverse, with each degenerate set given once. Stability away from Γ wasn't calculated.", "The remaining notes are on the crystal's structure and ground state.", "The gap in r²SCAN is typically 20 to 30% too narrow, by our tests."], "caution": "Some of these results are doubtful; see the notes after them.", "structure": {"cell": {"a": 6.489, "b": 7.182, "c": 10.977, "beta": 123.32}, "sites": [["Y", "4e", 0.2095, 0.1255, 0.2532], ["Si", "4e", 0.148, 0.6059, 0.067], ["S", "4e", 0.0684, 0.1767, 0.9247], ["S", "4e", 0.2817, 0.6901, 0.9382], ["S", "4e", 0.4164, 0.0221, 0.765]], "relaxed_in": "r²SCAN", "starting_structure": "a calculated one from the Alexandria database"}, "values": {"static_permittivity": 15.6, "electronic_permittivity": 6.25, "ionic_permittivity": 9.34, "refractive_index": 2.5, "principal_refractive_indices": [2.487, 2.494, 2.518], "birefringence": 0.032, "reflectance_below_the_gap": 0.184, "electronic_polarisability_Å3_per_formula_unit": 16.2, "static_permittivity_tensor": [[15.3, 0, 2.7], [0, 13.0, 0], [2.7, 0, 18.4]], "electronic_permittivity_tensor": [[6.18, 0, 0], [0, 6.34, 0], [0, 0, 6.22]], "born_charges_e": [{"site": "Y", "mean": 3.99, "tensor": [[4.11, -0.1, -0.11], [-0.04, 4.13, -0.09], [0.23, -0.61, 3.73]]}, {"site": "Si", "mean": 2.11, "tensor": [[2.21, -0.49, -0.02], [-0.66, 2.03, -0.52], [-0.39, -0.19, 2.08]]}, {"site": "S1", "mean": -2.09, "tensor": [[-1.9, 0.14, 0.48], [0.17, -2.48, -0.35], [0.53, -0.31, -1.88]]}, {"site": "S2", "mean": -1.96, "tensor": [[-2.12, 0.36, 0.1], [0.26, -1.52, 0.11], [0.05, -0.08, -2.26]]}, {"site": "S3", "mean": -2.05, "tensor": [[-2.31, 0.45, -0.45], [0.6, -2.16, -0.57], [-0.42, -0.51, -1.67]]}], "infrared_active_frequencies_cm-1": [35, 96, 100, 113, 124, 132, 143, 147, 151, 168, 179, 180, 194, 202, 212, 229, 237, 241, 247, 281, 288, 413, 415, 530, 541, 566, 569], "permittivity_that_each_adds": [0.0, 3.05, 0.12, 0.78, 0.01, 0.73, 0.0, 1.19, 0.73, 0.33, 0.09, 0.41, 0.04, 0.02, 0.25, 0.05, 0.03, 0.12, 0.05, 0.5, 0.33, 0.06, 0.04, 0.19, 0.08, 0.11, 0.04], "other_optical_frequencies_cm-1": [56, 78, 96, 96, 112, 123, 142, 156, 159, 167, 175, 188, 194, 206, 218, 222, 247, 256, 257, 267, 273, 282, 373, 374, 507, 520, 548, 556, 608, 609], "highest_polar_longitudinal_frequency_cm-1": 583}, "ground_state": {"method": "r²SCAN", "program": "dft", "energy_above_hull_meV_per_atom": 32, "magnetic_order": "none"}, "notes_on_the_results": {"notes": ["The k-mesh may be coarse for the vibrations. It wasn't refined further, since a small error in their forces would change the static permittivity by under 4%.", "Of the 9.34 that the ions add to the mean permittivity, 3.05 comes from the vibration at 96 cm⁻¹ (kinetic energy 54% S, 34% Y and 13% Si), 1.19 from that at 147 cm⁻¹ (56% Y, 31% S and 14% Si) and 0.78 from that at 113 cm⁻¹ (60% Y, 30% S and 10% Si). The polar vibrations' mean frequency, weighted by what each adds and taken over inverse squares, is 127 cm⁻¹.", "The lowest optical vibration's kinetic energy is 48% S and 48% Y, and the highest one's 90% Si and 10% S.", "The structure's symmetry forbids piezoelectricity."]}, "run_times": {"this_property": ["r²SCAN DFPT Γ-point phonons, permittivity and Born charges with their ground state (20 atoms, 36 k-points, further k-points of its own for the field's response): 74 s on 16 vCPUs (Intel Xeon)."]}}